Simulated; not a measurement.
{"formula": "Ba2Y(CO3)2F3", "space_group": "Pbcn", "property": "point defect", "of": {"defect": "N on O's site", "site": ["O", "8d", 0.202, 0.1197, 0.8552]}, "method": {"name": "r²SCAN supercell at one k-point, searched from several starting structures in PBEsol, corrected for its size, and set against HSE06's band edges", "program": "VASP 6.6.1, with our DFT code for the band edges and the permittivity, and pydefect 0.10.1 for the correction", "known_error": "Twenty-four acceptors' levels were 0.26 eV from measured ones on average, and mostly too deep; formation energies were 0.5 eV off for Schottky and Frenkel pairs, nearly all in halides, and a like calculation of neutral oxygen vacancies was 0.8 eV off."}, "notes": ["The remaining notes are on the crystal's structure and ground state.", "The gap in r²SCAN is typically 20 to 30% too narrow, by our tests."], "caution": "Some of these results are doubtful; see the notes after them.", "values": {"host_band_gap_eV": 7.36, "stable_charges": [1, 0, -1], "transition_levels": [{"charges": "+1/0", "above_valence_band_eV": 1.14, "below_conduction_band_eV": 6.22}, {"charges": "0/-1", "above_valence_band_eV": 3.1, "below_conduction_band_eV": 4.26}], "formation_energy_with_fermi_level_at_valence_band_top_eV": {"+1": 1.76, "0": 2.9, "-1": 6.01}, "formation_energy_with_fermi_level_in_mid_gap_eV": 2.33, "growth_for_these_energies": {"favours_the_defect": "most", "chemical_potentials_from_elements_at_0_K_eV": {"N": -1.03, "O": -2.59}, "in_equilibrium_with": ["elemental C", "N₂ gas at 1000 K and 1 bar", "solid BaCO₃ from the Materials Project", "solid Ba₄Y₃F₁₇ from the Materials Project", "solid YOF from the Materials Project"]}, "unpaired_electrons": {"+1": 0, "0": 1, "-1": 0}, "capture_of_a_carrier": {"charge_before": 0, "captures": "electron", "zero_phonon_line_eV": 4.26, "relaxation_energy_eV": 1.39, "mean_phonon_energy_meV": 88, "huang_rhys_factor": 15.8, "classical_barrier_to_nonradiative_capture_eV": 1.47, "emission_peak_if_radiative_eV": 2.87, "emission_width_at_300_K_eV": 0.85}}, "structure": {"cell": {"a": 9.467, "b": 6.96, "c": 11.805}, "sites": [["Ba", "8d", 0.1203, 0.2382, 0.0711], ["Y", "4c", 0, 0.7726, 0.25], ["C", "8d", 0.1943, 0.4795, 0.3204], ["O", "8d", 0.0894, 0.4797, 0.8862], ["O", "8d", 0.1876, 0.4562, 0.7176], ["O", "8d", 0.202, 0.1197, 0.8552], ["F", "4c", 0, 0.1003, 0.25], ["F", "8d", 0.0941, 0.1504, 0.578]], "relaxed_in": "r²SCAN", "starting_structure": "a measured one from the Crystallography Open Database"}, "ground_state": {"method": "r²SCAN", "program": "our DFT code", "energy_above_hull_meV_per_atom": 0, "magnetic_order": "none"}, "notes_on_the_results": {"notes": ["Charges from +1 to −1 were calculated, in a supercell of 112 atoms whose images lie 11.7 Å apart. There, at one mean-value k-point, away from Γ, VASP relaxed eleven defect structures with PBEsol, and then, with r²SCAN, the best at each charge that the defect held. A relaxation stops, often at its first step in the second functional, once it is predicted to gain under 4 meV more in the first or 8 meV in the second, and that gain is counted. One that runs out of steps may have up to 50 meV left. The size correction (after Kumagai and Oba) uses a static permittivity of 7.8 to 9.8 by axis. Of three sites it is on the one that is lowest at a charge of −1, by 0.01 and 0.01 eV in PBEsol. Its other charges were started only there, and on another site its levels may differ.", "Aligned by the mean electrostatic potential, HSE06's valence-band top lies 0.88 eV below r²SCAN's, and its conduction-band bottom 0.44 eV above r²SCAN's, whose gap is 6.05 eV with the supercell's settings. Unless it is said below, a deep level stays put while those edges move, so its depth changes by that edge's shift.", "At a charge of −1, it has 1 C at 1.27 Å, where O had 1 C at 1.27 Å. At a charge of 0, with one unpaired electron and 70% of the atoms' spin on one N, it has 1 C at 1.30 Å, where O had 1 C at 1.27 Å. At a charge of +1, it has 1 C at 1.35 Å and 1 F at 1.61 Å, where O had 1 C at 1.27 Å, and lies 0.8 Å off the site.", "At a charge of 0 the defect can capture an electron from the conduction-band bottom, which frees 4.26 eV. The atoms then move, by 3.2 amu^½ Å in mass-weighted distance, and give 1.39 eV to phonons, so the emission peaks at 2.87 eV. Of that relaxation, 0.45 eV is the correction for the cell's size, mostly for the ions' polarisation beyond it. The motion and its forces are only those within the cell. By the forces that set off that motion, the phonons' mean energy is 88 meV, and so the Huang–Rhys factor is 16. That makes the band 0.83 eV wide at half its height in the cold, and 0.85 eV at 300 K. The two states' parabolas cross 1.5 eV up, which is the classical barrier to capture without light. Any error in HSE06's gap passes into these energies. Stiff modes rule the phonons' mean energy, so the Huang–Rhys factor is a lower bound. The electron is taken from its band's edge, though by this method it first traps itself in this crystal, by 1.87 eV, which would lower the zero-phonon line by as much. In our tests in GaN, this method's emission peaks were 0.15 to 0.9 eV too low.", "F₂, N₂ and O₂ are taken as no richer than at 1000 K and 1 bar, and all else is at 0 K. With the Fermi level less than 1.36 eV below the conduction-band bottom its energy is below zero, so it would form until it had pushed the Fermi level back.", "By this method, the last hole at a charge of +1 is bound hardly more deeply, if at all, than one that traps itself in the perfect crystal, which gains 1.07 eV with its self-interaction avoided. So it may belong or pass to the host, and that charge may not be stable. Only the nearest neighbours are listed, so longer bonds may be left out. HSE06 often makes so wide a gap too narrow, by a few tenths of an eV or, in the widest, by over 2 eV, so levels may lie further from one edge or both than is given, and one just inside the true gap may be missed. The edges' error also passes into the formation energies of charged states, and of those with a shallow or localised carrier."]}, "run_times": {"this_property": ["Our DFT code, r²SCAN single point (56 atoms, 12 k-points): 17 s on 4 vCPUs (AMD EPYC 9R45).", "Our DFT code, HSE06 single point with band energies (56 atoms, 8 k-points, bands at 5 k-points): 6.5 min on 32 vCPUs (AMD EPYC).", "Our DFT code, r²SCAN single point with band energies (56 atoms, 45 k-points, bands at 4 k-points): 25 s on 16 vCPUs (AMD EPYC).", "Our DFT code, r²SCAN DFPT Γ-point phonons, permittivity and Born charges with their ground state (56 atoms, 12 k-points, further k-points of its own for the field's response): 4.3 min on 16 vCPUs (AMD EPYC).", "pydefect, finite-size charge corrections, 12 runs: 2 to 4 s each on 4 vCPUs (AMD EPYC), summing to 31 s.", "Its runs, timed or not, include those on the perfect crystal, and any on an element, but not those behind its hull of competing phases."]}}